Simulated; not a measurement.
{"formula": "Sr3CoTi2O9", "space_group": "P-3m1", "property": "a calculation that gave no result", "of": {"calculation": "magnetocrystalline anisotropy", "settings": {"functional": "r2SCAN", "self-consistent": false}}, "method": {"name": "magnetocrystalline anisotropy, for the crystal as relaxed in r²SCAN+U (U = 2.3 eV on Co and 1.4 eV on Ti)", "program": "dft"}, "notes": ["The remaining notes are on the crystal's structure and ground state.", "In our tests on oxides, the gap in r²SCAN with a U missed measured ones by 0.5 eV on average, and was about as often too wide as too narrow.", "r²SCAN+U can choose the wrong magnetic order, or give one to a crystal that really has none."], "structure": {"cell": {"a": 5.451, "c": 6.68}, "sites": [["Sr", "1a", 0, 0, 0], ["Sr", "2d", "1/3", "2/3", 0.3374], ["Co", "1b", 0, 0, 0.5], ["Ti", "2d", "1/3", "2/3", 0.829], ["O", "3e", 0.5, 0, 0], ["O", "6i", 0.1631, 0.8369, 0.6624]], "relaxed_in": "r²SCAN+U (U = 2.3 eV on Co and 1.4 eV on Ti)", "starting_structure": "a calculated one from the Alexandria database"}, "ground_state": {"method": "r²SCAN+U", "program": "dft", "energy_above_hull_meV_per_atom": 24, "magnetic_order": "antiferromagnetic"}, "notes_on_the_results": {"notes": ["The anisotropy is not settled, since second variation comes out unstable, and self-consistent runs alone aren't made for an order of so low a symmetry. The finest k-mesh has 60 points, with a smearing of 0.05 eV. An unstable response may be the method's fault, or the calculated collinear order may be no minimum."]}, "run_times": {"this_calculation": ["r²SCAN single point with force-theorem magnetic anisotropy, stopped by an error, 3 runs (30 atoms, 45 k-points, spin-polarised): 5.0 to 6.8 min each on 16 vCPUs (AMD EPYC), summing to 17 min.", "r²SCAN single point, 2 runs (30 atoms, spin-polarised): 5.0 min (45 k-points) and 6.9 min (60 k-points) on 16 vCPUs (AMD EPYC).", "pymatgen, Ewald sums of magnetic dipoles: 2 s on 4 vCPUs (AMD EPYC).", "Together these used 7.8 vCPU-hours."]}}